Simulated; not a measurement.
{"formula": "Rb2NaHgF6", "space_group": "I4/mmm", "property": "band gap", "method": {"name": "HSE06, without phonons or spin–orbit coupling, but for the values that name the coupling", "program": "dft", "known_error": "We have no test on such magnets, and in our tests on 44 magnetic insulators of 3d metals HSE06 missed the measured gap by 0.7 eV on average."}, "notes": ["The least direct gap is taken within one spin.", "That is with the moments along c, and is only an estimate, since a magnet's band edges may be other states in the two methods.", "Coordinates of k are in the reciprocal axes of the conventional cell.", "The remaining notes are on the crystal's structure and ground state.", "r²SCAN can choose the wrong magnetic order, or give one to a crystal that really has none."], "caution": "The crystal's structure or ground state is in some doubt; see the notes after the results.", "values": {"band_gap_eV": 1.32, "gap_type": "indirect", "valence_top_at": "Γ", "conduction_bottom_at": "zone-boundary point k = (0.5, 0.5, 0.5)", "least_direct_gap_eV": 1.4, "least_direct_gap_at": "zone-boundary point k = (0.5, 0.5, 0.5)", "band_gap_with_spin_orbit_eV": 1.35, "sizes_of_the_largest_moments_within_atomic_spheres_μB": {"Hg": 0.37, "F": 0.17}}, "structure": {"cell": {"a": 6.104, "c": 9.079}, "sites": [["Rb", "4d", 0, 0.5, 0.25], ["Na", "2a", 0, 0, 0], ["Hg", "2b", 0, 0, 0.5], ["F", "4e", 0, 0, 0.2435], ["F", "8h", 0.2581, 0.2581, 0]], "relaxed_in": "r²SCAN", "starting_structure": "a calculated one from the Alexandria database"}, "ground_state": {"method": "r²SCAN", "program": "dft", "energy_above_hull_meV_per_atom": 0, "band_gap_eV": 0.17, "band_gap_with_spin_orbit_eV": 0.2, "magnetic_order": "ferromagnetic", "kind_of_order_is_decided_in_this_method": false}, "notes_on_the_results": {"notes": ["Both edges belong to the minority spin.", "The gap with spin–orbit coupling is HSE06's, plus the 0.03 eV that the coupling adds to the gap in r²SCAN on this structure.", "The coupling changes the ground state's gap by at most a third, and on average narrows its direct gaps by under a third of the least one, so the bands are taken not to be inverted by it.", "The remaining notes are on the crystal's structure and ground state.", "The crystal's relaxation began in space group Fm-3m with 10 atoms in the primitive cell, and didn't keep that symmetry.", "The magnetic order is undecided, since the lowest states are too close to rank with confidence.", "The gap depends on the order: in r²SCAN and on the same k-points, another state, with opposed spins and no net moment, has a gap that is 0.20 eV wider."]}, "run_times": {"this_property": ["HSE06 single point with band energies, 2 runs (10 atoms, 75 k-points, spin-polarised): 23 s (bands at 4 k-points) and 33 s (bands at 3 k-points) on 16 vCPUs."]}}